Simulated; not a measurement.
{"material": "amorphous Ga₀.₉Y₀.₁O₁.₂₉N₀.₁₄ on GaN", "family": "amorphous insulators on GaN and silicon carbide", "design": {"channel": "GaN", "host": "Ga", "guest": "Y", "share": 0.1, "nitrogen": 0.1}, "what": "one periodic stack of amorphous Ga₀.₉Y₀.₁O₁.₂₉N₀.₁₄ and GaN(0001), with two interfaces", "formula": "Ga167Y5H18N128O75", "method": "Quenched from the melt with the learned potential PET-MAD, and partly relaxed in r²SCAN with the channel's inner planes held. The barriers use this stack's line-up, HSE06 edges for the channel, and dielectric-dependent PBE0 edges for the vibrating glass. The channel is two mirrored halves, whose backs are capped with hydrogen and face each other across a gap.", "check_against_measurements": {"summary": "Barriers for holes were compared with 18 photoemission values from three groups, mostly of simple oxides on GaN. A change of insulator within one group's values was 0.63 eV off, against 1.03 eV for predicting no change, but among the metal oxides alone it was hardly better than predicting no change. Barriers for electrons failed the same check (1.6 eV off, no better than no change), and oxynitrides, the interface's own dipole and the other properties are unchecked.", "properties": {"barrier for holes": {"bar": "missed, with an error in a change of 0.63 eV, where 0.5 was allowed and predicting no change gives 1.03", "least_change_taken_as_resolved": "0.65 eV"}}, "failed": {"barrier for electrons": "an error in a change of 1.63 eV, against a bar of 0.50 and 1.60 for predicting no change"}}, "known_limit": "Against 12 measured cases on GaN and SiC, ten of this method's conduction edges were within about 0.8 eV, as often high as low. MgO's was about 3 eV too low, and that of an oxide of Al and Ti 1.5 eV too high. So a change in the barrier for electrons between insulators was no better than predicting none.", "caveats": ["By our own rule, a cell is partly crystallised if its cations' strongest Bragg peak is over half a perfect crystal's. Glassy ones have 0.15 to 0.4 of it, and some lie between.", "The hybrid's gaps of these glasses can miss those of real films by about 2 eV either way. Silica's is 9.9 eV against a measured 8.9 (Afanas'ev and Stesmans, 2000), and MgO's barriers on GaN are 2.3 eV for holes and 0.1 for electrons, against a measured 1.2 and 2.8 (Supardan and colleagues, 2019)."], "against_photoemission": "This very pair wasn't compared. In the check's Ga₂O₃ on GaN, the insulator's conduction edge over the channel's valence edge is 0.38 eV below one group's measured value, and the barrier for holes is within 0.1 eV of one group's measured value. Nitrogen moves the valence edge, and this design may miss by another amount.", "quench_ps": 13.8, "partly_crystallised": false, "strongest_bragg_peak_of_the_cations": 0.313, "barriers_ev": {"electrons": 0.376, "holes": 0.921}, "r2scan_gap_at_one_k_point_ev": 1.394, "largest_force_left_ev_angstrom": 0.114, "structure_from_learned_potential": {"lattice_angstrom": [[9.567, 5.524, 0.0], [-9.567, 5.524, 0.0], [0.0, 0.0, 48.117]], "sites_fractional": [["Ga", 0.9996, 0.5002, 0.5851], ["Ga", 0.1618, 0.8308, 0.5839], ["Ga", 0.9948, 0.0008, 0.5817], ["Ga", 0.1616, 0.3328, 0.5814], ["Ga", 0.3323, 0.6667, 0.5825], ["Ga", 0.3267, 0.1637, 0.5849], ["Ga", 0.4988, 0.5009, 0.5827], ["Ga", 0.6659, 0.8354, 0.5814], ["Ga", 0.4926, 0.9939, 0.5821], ["Ga", 0.6609, 0.3327, 0.5833], ["Ga", 0.8329, 0.6696, 0.5837], ["Ga", 0.8267, 0.1674, 0.5812], ["N", 0.1636, 0.6653, 0.5702], ["N", 0.3272, 0.9981, 0.5705], ["N", 0.1633, 0.1662, 0.5695], ["N", 0.3305, 0.499, 0.5696], ["N", 0.4978, 0.8315, 0.5688], ["N", 0.4933, 0.3305, 0.5705], ["N", 0.6666, 0.6674, 0.5694], ["N", 0.8306, 0.0024, 0.5686], ["N", 0.6579, 0.165, 0.5692], ["N", 0.832, 0.5005, 0.5716], ["N", 0.9978, 0.8348, 0.5699], ["N", 0.9954, 0.3347, 0.5696], ["Ga", 0.166, 0.6663, 0.5295], ["Ga", 0.3322, 0.9999, 0.5296], ["Ga", 0.1669, 0.1666, 0.5291], ["Ga", 0.3334, 0.5002, 0.529], ["Ga", 0.4996, 0.8331, 0.5286], ["Ga", 0.4987, 0.3325, 0.5296], ["Ga", 0.667, 0.6666, 0.529], ["Ga", 0.8332, 0.0003, 0.5285], ["Ga", 0.6652, 0.1665, 0.5289], ["Ga", 0.8336, 0.5001, 0.53], ["Ga", 0.9999, 0.8333, 0.5293], ["Ga", 0.9996, 0.3341, 0.529], ["N", 0.0, 0.5, 0.5158], ["N", 0.1667, 0.8333, 0.5158], ["N", 0.0, 0.0, 0.5158], ["N", 0.1667, 0.3333, 0.5158], ["N", 0.3333, 0.6667, 0.5158], ["N", 0.3333, 0.1667, 0.5158], ["N", 0.5, 0.5, 0.5158], ["N", 0.6667, 0.8333, 0.5158], ["N", 0.5, 0.0, 0.5158], ["N", 0.6667, 0.3333, 0.5158], ["N", 0.8333, 0.6667, 0.5158], ["N", 0.8333, 0.1667, 0.5158], ["Ga", 0.0, 0.5, 0.4752], ["Ga", 0.1667, 0.8333, 0.4752], ["Ga", 0.0, 0.0, 0.4752], ["Ga", 0.1667, 0.3333, 0.4752], ["Ga", 0.3333, 0.6667, 0.4752], ["Ga", 0.3333, 0.1667, 0.4752], ["Ga", 0.5, 0.5, 0.4752], ["Ga", 0.6667, 0.8333, 0.4752], ["Ga", 0.5, 0.0, 0.4752], ["Ga", 0.6667, 0.3333, 0.4752], ["Ga", 0.8333, 0.6667, 0.4752], ["Ga", 0.8333, 0.1667, 0.4752], ["N", 0.1667, 0.6667, 0.4619], ["N", 0.3333, 1.0, 0.4619], ["N", 0.1667, 0.1667, 0.4619], ["N", 0.3333, 0.5, 0.4619], ["N", 0.5, 0.8333, 0.4619], ["N", 0.5, 0.3333, 0.4619], ["N", 0.6667, 0.6667, 0.4619], ["N", 0.8333, 1.0, 0.4619], ["N", 0.6667, 0.1667, 0.4619], ["N", 0.8333, 0.5, 0.4619], ["N", 0.0, 0.8333, 0.4619], ["N", 1.0, 0.3333, 0.4619], ["Ga", 0.1667, 0.6667, 0.4212], ["Ga", 0.3333, 1.0, 0.4212], ["Ga", 0.1667, 0.1667, 0.4212], ["Ga", 0.3333, 0.5, 0.4212], ["Ga", 0.5, 0.8333, 0.4212], ["Ga", 0.5, 0.3333, 0.4212], ["Ga", 0.6667, 0.6667, 0.4212], ["Ga", 0.8333, 1.0, 0.4212], ["Ga", 0.6667, 0.1667, 0.4212], ["Ga", 0.8333, 0.5, 0.4212], ["Ga", 0.0, 0.8333, 0.4212], ["Ga", 1.0, 0.3333, 0.4212], ["N", 0.0, 0.5, 0.4079], ["N", 0.1667, 0.8333, 0.4079], ["N", 0.0, 0.0, 0.4079], ["N", 0.1667, 0.3333, 0.4079], ["N", 0.3333, 0.6667, 0.4079], ["N", 0.3333, 0.1667, 0.4079], ["N", 0.5, 0.5, 0.4079], ["N", 0.6667, 0.8333, 0.4079], ["N", 0.5, 0.0, 0.4079], ["N", 0.6667, 0.3333, 0.4079], ["N", 0.8333, 0.6667, 0.4079], ["N", 0.8333, 0.1667, 0.4079], ["Ga", 0.0, 0.5, 0.3672], ["Ga", 0.1667, 0.8333, 0.3672], ["Ga", 0.0, 0.0, 0.3672], ["Ga", 0.1667, 0.3333, 0.3672], ["Ga", 0.3333, 0.6667, 0.3672], ["Ga", 0.3333, 0.1667, 0.3672], ["Ga", 0.5, 0.5, 0.3672], ["Ga", 0.6667, 0.8333, 0.3672], ["Ga", 0.5, 0.0, 0.3672], ["Ga", 0.6667, 0.3333, 0.3672], ["Ga", 0.8333, 0.6667, 0.3672], ["Ga", 0.8333, 0.1667, 0.3672], ["N", 0.1667, 0.6667, 0.3539], ["N", 0.3333, 1.0, 0.3539], ["N", 0.1667, 0.1667, 0.3539], ["N", 0.3333, 0.5, 0.3539], ["N", 0.5, 0.8333, 0.3539], ["N", 0.5, 0.3333, 0.3539], ["N", 0.6667, 0.6667, 0.3539], ["N", 0.8333, 1.0, 0.3539], ["N", 0.6667, 0.1667, 0.3539], ["N", 0.8333, 0.5, 0.3539], ["N", 0.0, 0.8333, 0.3539], ["N", 1.0, 0.3333, 0.3539], ["H", 0.3333, 1.0, 0.3327], ["H", 0.1667, 0.1667, 0.3327], ["H", 0.3333, 0.5, 0.3327], ["H", 0.5, 0.8333, 0.3327], ["H", 0.6667, 0.6667, 0.3327], ["H", 0.6667, 0.1667, 0.3327], ["H", 0.8333, 0.5, 0.3327], ["H", 0.0, 0.8333, 0.3327], ["H", 1.0, 0.3333, 0.3327], ["Ga", 0.0021, 0.4989, 0.0023], ["Ga", 0.1685, 0.8291, 0.9978], ["Ga", 0.0029, 0.9936, 0.9997], ["Ga", 0.1675, 0.3306, 0.9995], ["Ga", 0.3338, 0.6621, 0.0016], ["Ga", 0.3388, 0.1655, 0.0001], ["Ga", 0.5007, 0.4945, 0.0009], ["Ga", 0.6668, 0.8288, 0.9981], ["Ga", 0.5076, 0.0039, 0.9988], ["Ga", 0.6677, 0.3337, 0.999], ["Ga", 0.8347, 0.6638, 0.0008], ["Ga", 0.8374, 0.1657, 0.0007], ["N", 0.1687, 0.6664, 0.0139], ["N", 0.3358, 0.9947, 0.0122], ["N", 0.1661, 0.1636, 0.0126], ["N", 0.3331, 0.4939, 0.0138], ["N", 0.5038, 0.8336, 0.0125], ["N", 0.5019, 0.3316, 0.0143], ["N", 0.6671, 0.6652, 0.0131], ["N", 0.8341, 0.9943, 0.0123], ["N", 0.6714, 0.1674, 0.0133], ["N", 0.8353, 0.4991, 0.0141], ["N", 0.0038, 0.8299, 0.013], ["N", 0.0036, 0.332, 0.0137], ["Ga", 0.167, 0.6675, 0.0542], ["Ga", 0.3336, 0.9987, 0.0532], ["Ga", 0.1666, 0.1665, 0.0535], ["Ga", 0.3331, 0.4988, 0.0542], ["Ga", 0.5013, 0.8342, 0.0534], ["Ga", 0.5005, 0.3331, 0.0542], ["Ga", 0.6667, 0.667, 0.0538], ["Ga", 0.8332, 0.9986, 0.0534], ["Ga", 0.667, 0.167, 0.0537], ["Ga", 0.8329, 0.4994, 0.0542], ["Ga", 0.0011, 0.8329, 0.0537], ["Ga", 0.0008, 0.3331, 0.0543], ["N", 0.0, 0.5, 0.0673], ["N", 0.1667, 0.8333, 0.0673], ["N", 0.0, 0.0, 0.0673], ["N", 0.1667, 0.3333, 0.0673], ["N", 0.3333, 0.6667, 0.0673], ["N", 0.3333, 0.1667, 0.0673], ["N", 0.5, 0.5, 0.0673], ["N", 0.6667, 0.8333, 0.0673], ["N", 0.5, 0.0, 0.0673], ["N", 0.6667, 0.3333, 0.0673], ["N", 0.8333, 0.6667, 0.0673], ["N", 0.8333, 0.1667, 0.0673], ["Ga", 0.0, 0.5, 0.108], ["Ga", 0.1667, 0.8333, 0.108], ["Ga", 0.0, 0.0, 0.108], ["Ga", 0.1667, 0.3333, 0.108], ["Ga", 0.3333, 0.6667, 0.108], ["Ga", 0.3333, 0.1667, 0.108], ["Ga", 0.5, 0.5, 0.108], ["Ga", 0.6667, 0.8333, 0.108], ["Ga", 0.5, 0.0, 0.108], ["Ga", 0.6667, 0.3333, 0.108], ["Ga", 0.8333, 0.6667, 0.108], ["Ga", 0.8333, 0.1667, 0.108], ["N", 0.1667, 0.6667, 0.1213], ["N", 0.3333, 1.0, 0.1213], ["N", 0.1667, 0.1667, 0.1213], ["N", 0.3333, 0.5, 0.1213], ["N", 0.5, 0.8333, 0.1213], ["N", 0.5, 0.3333, 0.1213], ["N", 0.6667, 0.6667, 0.1213], ["N", 0.8333, 1.0, 0.1213], ["N", 0.6667, 0.1667, 0.1213], ["N", 0.8333, 0.5, 0.1213], ["N", 0.0, 0.8333, 0.1213], ["N", 1.0, 0.3333, 0.1213], ["Ga", 0.1667, 0.6667, 0.1619], ["Ga", 0.3333, 1.0, 0.1619], ["Ga", 0.1667, 0.1667, 0.1619], ["Ga", 0.3333, 0.5, 0.1619], ["Ga", 0.5, 0.8333, 0.1619], ["Ga", 0.5, 0.3333, 0.1619], ["Ga", 0.6667, 0.6667, 0.1619], ["Ga", 0.8333, 1.0, 0.1619], ["Ga", 0.6667, 0.1667, 0.1619], ["Ga", 0.8333, 0.5, 0.1619], ["Ga", 0.0, 0.8333, 0.1619], ["Ga", 1.0, 0.3333, 0.1619], ["N", 0.0, 0.5, 0.1752], ["N", 0.1667, 0.8333, 0.1752], ["N", 0.0, 0.0, 0.1752], ["N", 0.1667, 0.3333, 0.1752], ["N", 0.3333, 0.6667, 0.1752], ["N", 0.3333, 0.1667, 0.1752], ["N", 0.5, 0.5, 0.1752], ["N", 0.6667, 0.8333, 0.1752], ["N", 0.5, 0.0, 0.1752], ["N", 0.6667, 0.3333, 0.1752], ["N", 0.8333, 0.6667, 0.1752], ["N", 0.8333, 0.1667, 0.1752], ["Ga", 0.0, 0.5, 0.2159], ["Ga", 0.1667, 0.8333, 0.2159], ["Ga", 0.0, 0.0, 0.2159], ["Ga", 0.1667, 0.3333, 0.2159], ["Ga", 0.3333, 0.6667, 0.2159], ["Ga", 0.3333, 0.1667, 0.2159], ["Ga", 0.5, 0.5, 0.2159], ["Ga", 0.6667, 0.8333, 0.2159], ["Ga", 0.5, 0.0, 0.2159], ["Ga", 0.6667, 0.3333, 0.2159], ["Ga", 0.8333, 0.6667, 0.2159], ["Ga", 0.8333, 0.1667, 0.2159], ["N", 0.1667, 0.6667, 0.2292], ["N", 0.3333, 1.0, 0.2292], ["N", 0.1667, 0.1667, 0.2292], ["N", 0.3333, 0.5, 0.2292], ["N", 0.5, 0.8333, 0.2292], ["N", 0.5, 0.3333, 0.2292], ["N", 0.6667, 0.6667, 0.2292], ["N", 0.8333, 1.0, 0.2292], ["N", 0.6667, 0.1667, 0.2292], ["N", 0.8333, 0.5, 0.2292], ["N", 0.0, 0.8333, 0.2292], ["N", 1.0, 0.3333, 0.2292], ["H", 0.3333, 1.0, 0.2504], ["H", 0.1667, 0.1667, 0.2504], ["H", 0.3333, 0.5, 0.2504], ["H", 0.5, 0.8333, 0.2504], ["H", 0.6667, 0.6667, 0.2504], ["H", 0.6667, 0.1667, 0.2504], ["H", 0.8333, 0.5, 0.2504], ["H", 0.0, 0.8333, 0.2504], ["H", 1.0, 0.3333, 0.2504], ["N", 0.1959, 0.9752, 0.9079], ["O", 0.1749, 0.3425, 0.9581], ["O", 0.893, 0.2716, 0.7196], ["O", 0.8952, 0.5056, 0.8717], ["O", 0.9589, 0.811, 0.7159], ["O", 0.1312, 0.9723, 0.6679], ["O", 0.8259, 0.3159, 0.9231], ["Ga", 0.6689, 0.6766, 0.6384], ["Ga", 0.7071, 0.4954, 0.8395], ["O", 0.2412, 0.248, 0.6685], ["Ga", 0.3406, 0.5073, 0.9457], ["O", 0.9671, 0.6353, 0.9206], ["Ga", 0.9059, 0.9654, 0.885], ["O", 0.771, 0.6615, 0.8598], ["N", 0.793, 0.4242, 0.8165], ["N", 0.9325, 0.1655, 0.6658], ["Ga", 0.056, 0.5031, 0.8813], ["Y", 0.331, 0.1462, 0.8089], ["O", 0.666, 0.5465, 0.9136], ["Ga", 0.6671, 0.301, 0.7905], ["Ga", 0.4952, 0.4233, 0.8959], ["Ga", 0.9111, 0.6886, 0.7475], ["Ga", 0.8556, 0.3329, 0.8411], ["Ga", 0.7672, 0.152, 0.6875], ["O", 0.3659, 0.4994, 0.6958], ["Y", 0.0886, 0.268, 0.7014], ["O", 0.6991, 0.1769, 0.8582], ["Ga", 0.3156, 0.6168, 0.7573], ["O", 0.5286, 0.1365, 0.8066], ["O", 0.8759, 0.1655, 0.8231], ["O", 0.5112, 0.5207, 0.6205], ["O", 0.0357, 0.7015, 0.6708], ["O", 0.1282, 0.7987, 0.6217], ["O", 0.8318, 0.6902, 0.6226], ["Ga", 0.7142, 0.0339, 0.8404], ["Ga", 0.8408, 0.6234, 0.8918], ["Ga", 0.0429, 0.8316, 0.9299], ["Ga", 0.9781, 0.4526, 0.7353], ["Ga", 0.7752, 0.1005, 0.7419], ["O", 0.3949, 0.7452, 0.7255], ["O", 0.7585, 0.9108, 0.8594], ["O", 0.8214, 0.6516, 0.9622], ["Ga", 0.441, 0.9344, 0.723], ["Ga", 0.1279, 0.1638, 0.6371], ["O", 0.4159, 0.5476, 0.9093], ["Ga", 0.0549, 0.2187, 0.8365], ["Ga", 0.846, 0.9935, 0.9463], ["O", 0.1921, 0.2313, 0.8148], ["Ga", 0.816, 0.0013, 0.6425], ["N", 0.6692, 0.8258, 0.9548], ["N", 0.3352, 0.6596, 0.9626], ["O", 0.0176, 0.4972, 0.6246], ["O", 0.151, 0.3264, 0.6202], ["Ga", 0.4919, 0.8308, 0.9467], ["Ga", 0.6425, 0.3696, 0.6587], ["Ga", 0.9907, 0.8172, 0.6455], ["O", 0.5722, 0.9159, 0.8168], ["O", 0.6444, 0.9979, 0.6601], ["O", 0.9995, 0.9746, 0.9601], ["O", 0.477, 0.6988, 0.8575], ["Ga", 0.5726, 0.0169, 0.7854], ["N", 0.6722, 0.3467, 0.9609], ["O", 0.642, 0.5284, 0.67], ["O", 0.4228, 0.959, 0.8662], ["Ga", 0.2403, 0.8298, 0.7764], ["O", 0.3107, 0.9545, 0.7031], ["Ga", 0.3546, 0.9486, 0.9026], ["O", 0.0599, 0.0867, 0.8636], ["O", 0.4188, 0.9579, 0.7605], ["O", 0.3593, 0.1466, 0.8527], ["Ga", 0.1466, 0.6671, 0.645], ["O", 0.0251, 0.3596, 0.8562], ["Ga", 0.3145, 0.1188, 0.6617], ["O", 0.498, 0.5125, 0.962], ["O", 0.3362, 0.6719, 0.6208], ["Ga", 0.4815, 0.825, 0.6445], ["Ga", 0.6318, 0.1402, 0.6371], ["Ga", 0.9599, 0.3334, 0.6465], ["O", 0.7215, 0.1863, 0.7696], ["O", 0.8086, 0.1677, 0.6193], ["O", 0.5149, 0.1348, 0.9076], ["O", 0.8818, 0.165, 0.9631], ["O", 0.1199, 0.4878, 0.9171], ["O", 0.4828, 0.6076, 0.7638], ["Ga", 0.2684, 0.604, 0.7004], ["Ga", 0.6348, 0.1978, 0.9377], ["O", 0.0068, 0.4954, 0.9633], ["Ga", 0.1847, 0.6597, 0.9415], ["O", 0.9798, 0.0074, 0.6209], ["O", 0.7731, 0.2997, 0.665], ["O", 0.4853, 0.9769, 0.6208], ["O", 0.3385, 0.1645, 0.9633], ["Ga", 0.3723, 0.6701, 0.8894], ["O", 0.5477, 0.014, 0.9599], ["O", 0.2808, 0.1433, 0.6226], ["O", 0.2855, 0.6939, 0.788], ["O", 0.9025, 0.0493, 0.7203], ["O", 0.8935, 0.8156, 0.9057], ["O", 0.1007, 0.7641, 0.7515], ["O", 0.1226, 0.4462, 0.672], ["O", 0.838, 0.8512, 0.6639], ["O", 0.1485, 0.7979, 0.9587], ["Ga", 0.8401, 0.4872, 0.9454], ["O", 0.3058, 0.724, 0.6687], ["O", 0.7532, 0.6821, 0.765], ["O", 0.5307, 0.3528, 0.7815], ["O", 0.246, 0.9115, 0.8093], ["O", 0.6319, 0.0545, 0.7146], ["O", 0.5826, 0.3741, 0.8675], ["O", 0.8536, 0.5048, 0.7404], ["O", 0.6438, 0.3081, 0.6214], ["Ga", 0.6455, 0.7198, 0.8485], ["Y", 0.3494, 0.801, 0.8341], ["Ga", 0.9841, 0.3335, 0.9406], ["Ga", 0.5832, 0.535, 0.7834], ["Ga", 0.2259, 0.1071, 0.8783], ["Ga", 0.1249, 0.8463, 0.698], ["O", 0.6111, 0.5849, 0.8201], ["N", 0.162, 0.4894, 0.7326], ["Ga", 0.6676, 0.6481, 0.9453], ["Ga", 0.6487, 0.7671, 0.7526], ["O", 0.678, 0.9356, 0.7629], ["Y", 0.1931, 0.1553, 0.9372], ["Ga", 0.5301, 0.1661, 0.8675], ["O", 0.6758, 0.8447, 0.62], ["O", 0.9343, 0.0842, 0.9144], ["O", 0.4996, 0.1873, 0.666], ["O", 0.2212, 0.6475, 0.8676], ["O", 0.5359, 0.6955, 0.6608], ["Ga", 0.8543, 0.885, 0.7022], ["N", 0.3617, 0.7923, 0.9167], ["Ga", 0.5551, 0.6065, 0.6928], ["O", 0.6748, 0.7498, 0.7148], ["O", 0.3183, 0.2745, 0.9006], ["Y", 0.3272, 0.4884, 0.6478]]}, "structure_after_r2scan": {"lattice_angstrom": [[9.567, 5.524, 0.0], [-9.567, 5.524, 0.0], [0.0, 0.0, 48.117]], "sites_fractional": [["Ga", 0.0008, 0.5009, 0.5851], ["Ga", 0.1636, 0.8313, 0.5837], ["Ga", 0.9975, 0.0013, 0.5816], ["Ga", 0.163, 0.3321, 0.5819], ["Ga", 0.3332, 0.6666, 0.5828], ["Ga", 0.3268, 0.1646, 0.5856], ["Ga", 0.501, 0.5013, 0.5827], ["Ga", 0.6663, 0.8347, 0.581], ["Ga", 0.4951, 0.9952, 0.5829], ["Ga", 0.6631, 0.333, 0.5838], ["Ga", 0.8342, 0.6695, 0.5834], ["Ga", 0.8278, 0.167, 0.581], ["N", 0.1651, 0.6655, 0.5702], ["N", 0.3297, 0.9995, 0.571], ["N", 0.1648, 0.1666, 0.5694], ["N", 0.3319, 0.4991, 0.5698], ["N", 0.4983, 0.8322, 0.569], ["N", 0.4953, 0.3305, 0.5708], ["N", 0.668, 0.6676, 0.5692], ["N", 0.8321, 0.002, 0.5686], ["N", 0.6595, 0.1654, 0.5694], ["N", 0.8332, 0.5006, 0.5714], ["N", 0.9995, 0.8349, 0.5697], ["N", 0.9969, 0.335, 0.5698], ["Ga", 0.1662, 0.6663, 0.5296], ["Ga", 0.3327, 0.0003, 0.5299], ["Ga", 0.1671, 0.1668, 0.5291], ["Ga", 0.3334, 0.5001, 0.5292], ["Ga", 0.4995, 0.8333, 0.5288], ["Ga", 0.4989, 0.3323, 0.5299], ["Ga", 0.6671, 0.6666, 0.5289], ["Ga", 0.8335, 0.0004, 0.5285], ["Ga", 0.6651, 0.1665, 0.5291], ["Ga", 0.8336, 0.5, 0.53], ["Ga", 0.0, 0.8334, 0.5292], ["Ga", 0.9999, 0.3343, 0.5292], ["N", 0.0, 0.5, 0.5158], ["N", 0.1667, 0.8333, 0.5158], ["N", 0.0, 0.0, 0.5158], ["N", 0.1667, 0.3333, 0.5158], ["N", 0.3333, 0.6667, 0.5158], ["N", 0.3333, 0.1667, 0.5158], ["N", 0.5, 0.5, 0.5158], ["N", 0.6667, 0.8333, 0.5158], ["N", 0.5, 0.0, 0.5158], ["N", 0.6667, 0.3333, 0.5158], ["N", 0.8333, 0.6667, 0.5158], ["N", 0.8333, 0.1667, 0.5158], ["Ga", 0.0, 0.5, 0.4752], ["Ga", 0.1667, 0.8333, 0.4752], ["Ga", 0.0, 0.0, 0.4752], ["Ga", 0.1667, 0.3333, 0.4752], ["Ga", 0.3333, 0.6667, 0.4752], ["Ga", 0.3333, 0.1667, 0.4752], ["Ga", 0.5, 0.5, 0.4752], ["Ga", 0.6667, 0.8333, 0.4752], ["Ga", 0.5, 0.0, 0.4752], ["Ga", 0.6667, 0.3333, 0.4752], ["Ga", 0.8333, 0.6667, 0.4752], ["Ga", 0.8333, 0.1667, 0.4752], ["N", 0.1667, 0.6667, 0.4619], ["N", 0.3333, 1.0, 0.4619], ["N", 0.1667, 0.1667, 0.4619], ["N", 0.3333, 0.5, 0.4619], ["N", 0.5, 0.8333, 0.4619], ["N", 0.5, 0.3333, 0.4619], ["N", 0.6667, 0.6667, 0.4619], ["N", 0.8333, 1.0, 0.4619], ["N", 0.6667, 0.1667, 0.4619], ["N", 0.8333, 0.5, 0.4619], ["N", 0.0, 0.8333, 0.4619], ["N", 1.0, 0.3333, 0.4619], ["Ga", 0.1667, 0.6667, 0.4212], ["Ga", 0.3333, 1.0, 0.4212], ["Ga", 0.1667, 0.1667, 0.4212], ["Ga", 0.3333, 0.5, 0.4212], ["Ga", 0.5, 0.8333, 0.4212], ["Ga", 0.5, 0.3333, 0.4212], ["Ga", 0.6667, 0.6667, 0.4212], ["Ga", 0.8333, 1.0, 0.4212], ["Ga", 0.6667, 0.1667, 0.4212], ["Ga", 0.8333, 0.5, 0.4212], ["Ga", 0.0, 0.8333, 0.4212], ["Ga", 1.0, 0.3333, 0.4212], ["N", 0.0, 0.5, 0.4079], ["N", 0.1667, 0.8333, 0.4079], ["N", 0.0, 0.0, 0.4079], ["N", 0.1667, 0.3333, 0.4079], ["N", 0.3333, 0.6667, 0.4079], ["N", 0.3333, 0.1667, 0.4079], ["N", 0.5, 0.5, 0.4079], ["N", 0.6667, 0.8333, 0.4079], ["N", 0.5, 0.0, 0.4079], ["N", 0.6667, 0.3333, 0.4079], ["N", 0.8333, 0.6667, 0.4079], ["N", 0.8333, 0.1667, 0.4079], ["Ga", 0.0, 0.5, 0.3672], ["Ga", 0.1667, 0.8333, 0.3672], ["Ga", 0.0, 0.0, 0.3672], ["Ga", 0.1667, 0.3333, 0.3672], ["Ga", 0.3333, 0.6667, 0.3672], ["Ga", 0.3333, 0.1667, 0.3672], ["Ga", 0.5, 0.5, 0.3672], ["Ga", 0.6667, 0.8333, 0.3672], ["Ga", 0.5, 0.0, 0.3672], ["Ga", 0.6667, 0.3333, 0.3672], ["Ga", 0.8333, 0.6667, 0.3672], ["Ga", 0.8333, 0.1667, 0.3672], ["N", 0.1667, 0.6667, 0.3539], ["N", 0.3333, 1.0, 0.3539], ["N", 0.1667, 0.1667, 0.3539], ["N", 0.3333, 0.5, 0.3539], ["N", 0.5, 0.8333, 0.3539], ["N", 0.5, 0.3333, 0.3539], ["N", 0.6667, 0.6667, 0.3539], ["N", 0.8333, 1.0, 0.3539], ["N", 0.6667, 0.1667, 0.3539], ["N", 0.8333, 0.5, 0.3539], ["N", 0.0, 0.8333, 0.3539], ["N", 1.0, 0.3333, 0.3539], ["H", 0.3333, 1.0, 0.3327], ["H", 0.1667, 0.1667, 0.3327], ["H", 0.3333, 0.5, 0.3327], ["H", 0.5, 0.8333, 0.3327], ["H", 0.6667, 0.6667, 0.3327], ["H", 0.6667, 0.1667, 0.3327], ["H", 0.8333, 0.5, 0.3327], ["H", 0.0, 0.8333, 0.3327], ["H", 1.0, 0.3333, 0.3327], ["Ga", 0.0019, 0.5008, 0.0021], ["Ga", 0.169, 0.8313, 0.9983], ["Ga", 0.0034, 0.9959, 0.9997], ["Ga", 0.1684, 0.3339, 0.9993], ["Ga", 0.3332, 0.6642, 0.0013], ["Ga", 0.3386, 0.1676, 0.0002], ["Ga", 0.5007, 0.4971, 0.001], ["Ga", 0.6663, 0.8315, 0.9981], ["Ga", 0.5077, 0.0063, 0.9988], ["Ga", 0.6678, 0.336, 0.9991], ["Ga", 0.8345, 0.666, 0.0013], ["Ga", 0.8384, 0.1688, 0.0006], ["N", 0.1684, 0.6679, 0.0139], ["N", 0.3364, 0.9973, 0.0123], ["N", 0.1662, 0.1662, 0.0125], ["N", 0.3334, 0.4968, 0.0138], ["N", 0.5034, 0.8356, 0.0125], ["N", 0.5018, 0.3338, 0.0144], ["N", 0.667, 0.6679, 0.0133], ["N", 0.8347, 0.9969, 0.0122], ["N", 0.672, 0.1693, 0.0132], ["N", 0.8357, 0.5011, 0.0142], ["N", 0.0042, 0.8324, 0.0131], ["N", 0.0045, 0.3345, 0.0137], ["Ga", 0.1669, 0.6676, 0.0541], ["Ga", 0.3338, 0.9991, 0.0532], ["Ga", 0.1667, 0.167, 0.0534], ["Ga", 0.333, 0.499, 0.0541], ["Ga", 0.5012, 0.8345, 0.0534], ["Ga", 0.5004, 0.3335, 0.0542], ["Ga", 0.6665, 0.6672, 0.0538], ["Ga", 0.8332, 0.999, 0.0534], ["Ga", 0.667, 0.1672, 0.0536], ["Ga", 0.833, 0.4997, 0.0542], ["Ga", 0.0011, 0.8333, 0.0538], ["Ga", 0.001, 0.3335, 0.0541], ["N", 0.0, 0.5, 0.0673], ["N", 0.1667, 0.8333, 0.0673], ["N", 0.0, 0.0, 0.0673], ["N", 0.1667, 0.3333, 0.0673], ["N", 0.3333, 0.6667, 0.0673], ["N", 0.3333, 0.1667, 0.0673], ["N", 0.5, 0.5, 0.0673], ["N", 0.6667, 0.8333, 0.0673], ["N", 0.5, 0.0, 0.0673], ["N", 0.6667, 0.3333, 0.0673], ["N", 0.8333, 0.6667, 0.0673], ["N", 0.8333, 0.1667, 0.0673], ["Ga", 0.0, 0.5, 0.108], ["Ga", 0.1667, 0.8333, 0.108], ["Ga", 0.0, 0.0, 0.108], ["Ga", 0.1667, 0.3333, 0.108], ["Ga", 0.3333, 0.6667, 0.108], ["Ga", 0.3333, 0.1667, 0.108], ["Ga", 0.5, 0.5, 0.108], ["Ga", 0.6667, 0.8333, 0.108], ["Ga", 0.5, 0.0, 0.108], ["Ga", 0.6667, 0.3333, 0.108], ["Ga", 0.8333, 0.6667, 0.108], ["Ga", 0.8333, 0.1667, 0.108], ["N", 0.1667, 0.6667, 0.1213], ["N", 0.3333, 1.0, 0.1213], ["N", 0.1667, 0.1667, 0.1213], ["N", 0.3333, 0.5, 0.1213], ["N", 0.5, 0.8333, 0.1213], ["N", 0.5, 0.3333, 0.1213], ["N", 0.6667, 0.6667, 0.1213], ["N", 0.8333, 1.0, 0.1213], ["N", 0.6667, 0.1667, 0.1213], ["N", 0.8333, 0.5, 0.1213], ["N", 0.0, 0.8333, 0.1213], ["N", 1.0, 0.3333, 0.1213], ["Ga", 0.1667, 0.6667, 0.1619], ["Ga", 0.3333, 1.0, 0.1619], ["Ga", 0.1667, 0.1667, 0.1619], ["Ga", 0.3333, 0.5, 0.1619], ["Ga", 0.5, 0.8333, 0.1619], ["Ga", 0.5, 0.3333, 0.1619], ["Ga", 0.6667, 0.6667, 0.1619], ["Ga", 0.8333, 1.0, 0.1619], ["Ga", 0.6667, 0.1667, 0.1619], ["Ga", 0.8333, 0.5, 0.1619], ["Ga", 0.0, 0.8333, 0.1619], ["Ga", 1.0, 0.3333, 0.1619], ["N", 0.0, 0.5, 0.1752], ["N", 0.1667, 0.8333, 0.1752], ["N", 0.0, 0.0, 0.1752], ["N", 0.1667, 0.3333, 0.1752], ["N", 0.3333, 0.6667, 0.1752], ["N", 0.3333, 0.1667, 0.1752], ["N", 0.5, 0.5, 0.1752], ["N", 0.6667, 0.8333, 0.1752], ["N", 0.5, 0.0, 0.1752], ["N", 0.6667, 0.3333, 0.1752], ["N", 0.8333, 0.6667, 0.1752], ["N", 0.8333, 0.1667, 0.1752], ["Ga", 0.0, 0.5, 0.2159], ["Ga", 0.1667, 0.8333, 0.2159], ["Ga", 0.0, 0.0, 0.2159], ["Ga", 0.1667, 0.3333, 0.2159], ["Ga", 0.3333, 0.6667, 0.2159], ["Ga", 0.3333, 0.1667, 0.2159], ["Ga", 0.5, 0.5, 0.2159], ["Ga", 0.6667, 0.8333, 0.2159], ["Ga", 0.5, 0.0, 0.2159], ["Ga", 0.6667, 0.3333, 0.2159], ["Ga", 0.8333, 0.6667, 0.2159], ["Ga", 0.8333, 0.1667, 0.2159], ["N", 0.1667, 0.6667, 0.2292], ["N", 0.3333, 1.0, 0.2292], ["N", 0.1667, 0.1667, 0.2292], ["N", 0.3333, 0.5, 0.2292], ["N", 0.5, 0.8333, 0.2292], ["N", 0.5, 0.3333, 0.2292], ["N", 0.6667, 0.6667, 0.2292], ["N", 0.8333, 1.0, 0.2292], ["N", 0.6667, 0.1667, 0.2292], ["N", 0.8333, 0.5, 0.2292], ["N", 0.0, 0.8333, 0.2292], ["N", 1.0, 0.3333, 0.2292], ["H", 0.3333, 1.0, 0.2504], ["H", 0.1667, 0.1667, 0.2504], ["H", 0.3333, 0.5, 0.2504], ["H", 0.5, 0.8333, 0.2504], ["H", 0.6667, 0.6667, 0.2504], ["H", 0.6667, 0.1667, 0.2504], ["H", 0.8333, 0.5, 0.2504], ["H", 0.0, 0.8333, 0.2504], ["H", 1.0, 0.3333, 0.2504], ["N", 0.1954, 0.9807, 0.9082], ["O", 0.1786, 0.3485, 0.9584], ["O", 0.9098, 0.2826, 0.722], ["O", 0.8964, 0.5318, 0.8718], ["O", 0.9632, 0.8302, 0.7156], ["O", 0.1323, 0.9831, 0.6664], ["O", 0.8206, 0.3216, 0.9225], ["Ga", 0.6747, 0.6792, 0.6384], ["Ga", 0.7347, 0.505, 0.8436], ["O", 0.2545, 0.2596, 0.6696], ["Ga", 0.3417, 0.5137, 0.9454], ["O", 0.9701, 0.6463, 0.922], ["Ga", 0.9042, 0.9727, 0.8855], ["O", 0.7681, 0.6699, 0.8619], ["N", 0.8, 0.4302, 0.8166], ["N", 0.9562, 0.1719, 0.663], ["Ga", 0.0476, 0.5071, 0.8797], ["Y", 0.3279, 0.1524, 0.8094], ["O", 0.6671, 0.5525, 0.9146], ["Ga", 0.6648, 0.3176, 0.7906], ["Ga", 0.499, 0.4289, 0.896], ["Ga", 0.9152, 0.7042, 0.7468], ["Ga", 0.852, 0.3176, 0.8365], ["Ga", 0.7835, 0.134, 0.6884], ["O", 0.365, 0.5056, 0.6961], ["Y", 0.1124, 0.3001, 0.7013], ["O", 0.6982, 0.1784, 0.8575], ["Ga", 0.3249, 0.6363, 0.7569], ["O", 0.5289, 0.1522, 0.8074], ["O", 0.872, 0.16, 0.8226], ["O", 0.517, 0.5235, 0.6204], ["O", 0.0415, 0.7122, 0.6707], ["O", 0.1337, 0.8027, 0.6215], ["O", 0.8355, 0.6903, 0.6221], ["Ga", 0.7067, 0.0299, 0.841], ["Ga", 0.8444, 0.6419, 0.8939], ["Ga", 0.0463, 0.8429, 0.9316], ["Ga", 0.9874, 0.4689, 0.7343], ["Ga", 0.7685, 0.1201, 0.7424], ["O", 0.4078, 0.7671, 0.7255], ["O", 0.7553, 0.9137, 0.8602], ["O", 0.8195, 0.6559, 0.963], ["Ga", 0.445, 0.9544, 0.7225], ["Ga", 0.1175, 0.1641, 0.6409], ["O", 0.416, 0.5533, 0.909], ["Ga", 0.0529, 0.2201, 0.837], ["Ga", 0.8458, 0.9987, 0.9462], ["O", 0.1872, 0.2346, 0.8146], ["Ga", 0.8209, 0.0033, 0.6403], ["N", 0.6686, 0.8318, 0.9552], ["N", 0.3322, 0.6637, 0.9623], ["O", 0.0197, 0.5011, 0.6245], ["O", 0.1552, 0.3279, 0.6204], ["Ga", 0.4887, 0.835, 0.9462], ["Ga", 0.6532, 0.3692, 0.6594], ["Ga", 0.9965, 0.8248, 0.6439], ["O", 0.5671, 0.9236, 0.8162], ["O", 0.6577, 0.996, 0.661], ["O", 0.0002, 0.9784, 0.96], ["O", 0.4767, 0.707, 0.8571], ["Ga", 0.5704, 0.0315, 0.7861], ["N", 0.6701, 0.351, 0.9612], ["O", 0.6446, 0.5244, 0.6705], ["O", 0.4194, 0.9639, 0.8657], ["Ga", 0.2419, 0.8426, 0.7761], ["O", 0.3108, 0.9704, 0.7032], ["Ga", 0.353, 0.9528, 0.9022], ["O", 0.0595, 0.0937, 0.8645], ["O", 0.4201, 0.9734, 0.7604], ["O", 0.3586, 0.1556, 0.853], ["Ga", 0.151, 0.6714, 0.6453], ["O", 0.0182, 0.3611, 0.8553], ["Ga", 0.3214, 0.1285, 0.6609], ["O", 0.498, 0.52, 0.9625], ["O", 0.3387, 0.6718, 0.6212], ["Ga", 0.4878, 0.8248, 0.6443], ["Ga", 0.6389, 0.141, 0.6388], ["Ga", 0.9663, 0.3371, 0.6461], ["O", 0.7192, 0.2014, 0.7707], ["O", 0.8092, 0.1606, 0.6191], ["O", 0.514, 0.137, 0.9073], ["O", 0.8823, 0.1709, 0.9629], ["O", 0.1121, 0.4895, 0.9159], ["O", 0.4892, 0.6255, 0.7644], ["Ga", 0.2848, 0.627, 0.7003], ["Ga", 0.6306, 0.2033, 0.9376], ["O", 0.004, 0.4968, 0.9632], ["Ga", 0.1811, 0.6635, 0.9406], ["O", 0.9836, 0.0041, 0.6206], ["O", 0.7827, 0.2919, 0.6657], ["O", 0.4941, 0.9786, 0.6217], ["O", 0.3368, 0.1677, 0.9634], ["Ga", 0.3685, 0.6724, 0.8887], ["O", 0.5446, 0.0171, 0.9599], ["O", 0.2821, 0.152, 0.6231], ["O", 0.2855, 0.7059, 0.7875], ["O", 0.8664, 0.0461, 0.7133], ["O", 0.8931, 0.8273, 0.9077], ["O", 0.1043, 0.7814, 0.7511], ["O", 0.1288, 0.4572, 0.6708], ["O", 0.836, 0.8475, 0.6621], ["O", 0.1509, 0.8038, 0.9595], ["Ga", 0.8375, 0.4918, 0.9456], ["O", 0.3145, 0.7399, 0.6687], ["O", 0.7612, 0.7014, 0.7649], ["O", 0.5363, 0.3708, 0.7793], ["O", 0.2463, 0.9213, 0.8093], ["O", 0.6329, 0.0789, 0.7143], ["O", 0.5884, 0.3787, 0.8685], ["O", 0.8631, 0.5213, 0.7396], ["O", 0.6577, 0.3122, 0.622], ["Ga", 0.6429, 0.7209, 0.8481], ["Y", 0.3445, 0.8046, 0.8337], ["Ga", 0.9782, 0.3367, 0.9393], ["Ga", 0.5933, 0.5537, 0.7837], ["Ga", 0.2263, 0.1127, 0.8789], ["Ga", 0.1262, 0.8608, 0.697], ["O", 0.6216, 0.5951, 0.8203], ["N", 0.1729, 0.5123, 0.7316], ["Ga", 0.6677, 0.6554, 0.9459], ["Ga", 0.6528, 0.7829, 0.7517], ["O", 0.6837, 0.9522, 0.7623], ["Y", 0.1947, 0.1643, 0.9373], ["Ga", 0.5302, 0.1711, 0.8671], ["O", 0.674, 0.8424, 0.6196], ["O", 0.9328, 0.0932, 0.9146], ["O", 0.5061, 0.1877, 0.6652], ["O", 0.2167, 0.6485, 0.8668], ["O", 0.538, 0.6931, 0.661], ["Ga", 0.8443, 0.8816, 0.6999], ["N", 0.3587, 0.7953, 0.9161], ["Ga", 0.5554, 0.6004, 0.6926], ["O", 0.6719, 0.7451, 0.7145], ["O", 0.3222, 0.2809, 0.9011], ["Y", 0.3326, 0.4865, 0.647]]}, "definitions": "The barrier for holes is the channel's valence edge less the insulator's, and that for electrons is the insulator's conduction edge less the channel's. By our own rule, the glass's valence edge passes over one filled level for every 20 anions, which in oxides usually puts it 0.2 to 0.7 eV under the highest, and with nitrogen can put it further. Its conduction edge passes over up to as many empty levels that are spread over fewer than ten atoms.", "run_times": ["r²SCAN and HSE06 on the channel's crystal (4 atoms): 11 s on 16 vCPUs (Intel Xeon).", "melt, quench and vibrations of the glass with PET-MAD, 6 runs (119 atoms): 2,063 to 3,114 s each on 4 vCPUs (AMD EPYC).", "r²SCAN relaxation of the glass in the DFT code, 6 runs (119 atoms): 244 to 648 s each on 16 vCPUs (Intel Xeon).", "levels of the glass in the DFT code, once with HSE06 and twice with dielectric-dependent PBE0, 6 runs (119 atoms): 579 to 1,473 s each on 16 vCPUs (Intel Xeon).", "melt and quench of the insulator on the channel with PET-MAD, 10 runs (303 atoms): 1,064 to 2,178 s each on 16 vCPUs (AMD EPYC).", "r²SCAN relaxation of the stack in the DFT code, 10 runs (393 atoms): 365 to 1,041 s each on 16 vCPUs (Intel Xeon)."]}